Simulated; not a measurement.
{"formula": "CuMnSbS4", "space_group": "Imma", "property": "electric field gradients and quadrupole couplings", "method": {"name": "r²SCAN", "program": "dft", "known_error": "In our tests on 74 crystals, none a known magnet or with a U, 83 quadrupole couplings lay typically 10% from the measured ones, but small ones can be far off, and in four salts with nearly degenerate d orbitals Fe's Mössbauer splittings were mostly 1.6 to 3 times too large."}, "notes": ["The gradients are for atoms at rest. Vzz is the tensor's principal value of largest size. A coupling is the size of eQVzz/h, for the isotope's tabulated quadrupole moment Q (Stone, IAEA, INDC(NDS)-0833, 2021). A site's number counts its element's sites in the structure's order.", "Spin–orbit coupling is left out, which can move the gradients at and beside Sb. In our tests it moved some heavy elements' by next to nothing, and Bi's in Bi₂Se₃ by over half.", "The gradients are those of the magnetic state, whose order, uneven filling of the orbitals or slight distortion can give a site a gradient or an asymmetry that the structure's symmetry forbids. Where it makes a site's atoms differ, the largest is given. An NQR line leaves out the hyperfine field of that order, which would split it.", "The remaining notes are on the crystal's structure and ground state.", "Without a U, r²SCAN can turn an insulating sulfide or selenide with moments into a metal, as r²SCAN did GaV₄S₈ in our tests, though most such metals had no gap in HSE06 either.", "r²SCAN can give a metal moments that are too large, or that the real one lacks, and can choose the wrong order."], "caution": "Some of these results are doubtful; see the notes after them.", "structure": {"cell": {"a": 7.172, "b": 7.283, "c": 10.529}, "sites": [["Cu", "4e", 0, 0.25, 0.6414], ["Mn", "4c", 0.25, 0.25, 0.25], ["Sb", "4a", 0, 0, 0], ["S", "8h", 0, 0.0168, 0.2458], ["S", "8i", 0.2398, 0.25, 0.4941]], "relaxed_in": "r²SCAN", "starting_structure": "a calculated one from the Alexandria database"}, "values": {"sites": {"Cu": {"Vzz_1e21_V_per_m2": -0.43, "asymmetry": 0.92, "Vzz_axis": "along a", "isotope": "63Cu", "quadrupole_coupling_size_MHz": 2.29, "highest_NQR_line_MHz": 1.3}, "Mn": {"Vzz_1e21_V_per_m2": 0.5, "asymmetry": 0.59, "isotope": "55Mn", "quadrupole_coupling_size_MHz": 3.96, "highest_NQR_line_MHz": 1.12}, "Sb": {"Vzz_1e21_V_per_m2": 2.3, "asymmetry": 0.4, "isotope": "121Sb", "quadrupole_coupling_size_MHz": 30.2, "highest_NQR_line_MHz": 8.8}, "S1": {"Vzz_1e21_V_per_m2": 6.88, "asymmetry": 0.31, "isotope": "33S", "quadrupole_coupling_size_MHz": 11.5, "highest_NQR_line_MHz": 5.87}, "S2": {"Vzz_1e21_V_per_m2": -7.52, "asymmetry": 0.37, "isotope": "33S", "quadrupole_coupling_size_MHz": 12.6, "highest_NQR_line_MHz": 6.45}}}, "ground_state": {"method": "r²SCAN", "program": "dft", "energy_above_hull_meV_per_atom": 43, "magnetic_order": "ferromagnetic"}, "notes_on_the_results": {"notes": ["By Löwdin's projections, Cu's d orbitals hold 9.71 electrons, and dxy + dx²−y² − (dxz + dyz)/2 − dz² is −0.05, with z along the axis of Vzz. These counts move charge from anions to cations, so they compare only between sites with like neighbours, and to about 0.03 electron. A positive imbalance makes Vzz more positive, but uneven p orbitals, which aren't counted, often outweigh it.", "At Mn, Sb, S1 and S2, a coarser mesh of k-points may change the gradient by up to a quarter, or by 0.04 × 10²¹ V/m² where it is small.", "Where the asymmetry is near 1, Vzz's sign and axis say little."]}, "run_times": {"this_property": ["r²SCAN single point with electric field gradients, 2 runs (14 atoms, spin-polarised): 55 s (7×7×7 k-mesh) and 1.7 min (9×9×9 k-mesh) on 16 vCPUs (AMD EPYC).", "r²SCAN single point (14 atoms, 384 k-points, spin-polarised): 59 s on 16 vCPUs (AMD EPYC).", "Together these used 58 vCPU-minutes."]}}